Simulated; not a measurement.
{"formula": "Ra2H2Po", "space_group": "I4/mmm", "property": "orbital make-up of the electronic states", "method": {"name": "r²SCAN+rVV10, with Löwdin's projections of the states", "program": "our DFT code", "known_error": "In our tests on 61 crystals, our DFT code and VASP agreed within 0.05 eV on a centre and 1 point on a share nine times in ten, but another choice of orbitals often changes a share by 10 to 60% of itself, and typically moves a centre by 0.1 eV, or by 0.3 for an early metal's d and 0.7 for a metal's p."}, "notes": ["Our DFT code projects the states on free atoms' orbitals, made orthogonal by Löwdin's method, and our own script averages over energy, so counts and shares are approximate.", "A shell's centre is the mean energy of the middle 80% of its filled states, over all its element's atoms, and its marks are the means around their 10% and 90% points. Its count includes its share of the bonds, so a formally empty shell has one too.", "Energies are from the valence-band top, and states are counted down to −12 eV, or −17 for Po 6p. A shell may have gaps between its marks, so its centre is a mean and needn't be a level. Weight in a distant band can pull a mark far out, and the centre too.", "The shares of the highest filled and the lowest empty state are means over any states that are degenerate with them. Those within 0.3 eV can differ, since a flatter band nearby can outweigh that state.", "The rest of the states lies in shells that aren't named, such as most elements' outer s, or in no orbital, as between the atoms. Most metals' empty p shells aren't projected on, so their neighbours' counts and shares take in part of that weight.", "The empty d shell of Ra is projected on for the shares, and not for the counts.", "The d shell of Ra is wide enough to take in part of the neighbours' states, so its weight in the filled states can be too high.", "These states are calculated without spin–orbit coupling, which would split Po 6p.", "The remaining notes are on the crystal's structure and ground state.", "Nearly all the compounds of Po and Ra from which the hull is built are copies of like elements' compounds, so a missing competing phase is likelier than usual.", "Without spin–orbit coupling, the gap in r²SCAN+rVV10 of a compound of Pb, Bi or Po can be far wider than the real one, as it is in PbTe and Bi₂Te₃.", "With spin–orbit coupling a gap in r²SCAN+rVV10 is usually too narrow, so it needn't be nearer the real one than the gap without."], "structure": {"cell": {"a": 4.577, "c": 14.289}, "sites": [["Ra", "4e", 0, 0, 0.357], ["H", "4d", 0, 0.5, 0.25], ["Po", "2a", 0, 0, 0]], "relaxed_in": "r²SCAN+rVV10", "starting_structure": "a guess, made by putting other elements into another crystal's structure, with its cell estimated from like compounds, by learned potentials and a fit to DFT's volumes"}, "values": {"filled_shells": {"H 1s": {"electrons_per_atom": 1.7, "centre_eV": -1.85, "lower_mark_eV": -4.0, "upper_mark_eV": -1.0}, "Po 6p": {"electrons_per_atom": 5.4, "centre_eV": -0.83, "lower_mark_eV": -1.8, "upper_mark_eV": -0.1}}, "shares_within_0.3_eV_of_the_valence_band_top_percent": {"Po 6p": 80, "Ra 6d": 15, "H 1s": 3, "the rest": 3}, "shares_within_0.3_eV_of_the_conduction_band_bottom_percent": {"Ra 6d": 86, "Po 6p": 1, "the rest": 13}, "shares_of_the_highest_filled_state_percent": {"Po 6p": 84, "Ra 6d": 15, "the rest": 1}, "shares_of_the_lowest_empty_state_percent": {"Ra 6d": 92, "the rest": 8}}, "ground_state": {"method": "r²SCAN+rVV10", "program": "our DFT code", "energy_above_hull_meV_per_atom": 0, "magnetic_order": "none"}, "run_times": {"this_property": ["Our DFT code, r²SCAN+rVV10 single point with density of states, 2 runs (5 atoms, 6×6×6 k-mesh, 13×13×13 k-mesh for the density of states): 11 to 16 s each on 16 vCPUs (Intel Xeon).", "Of these, the runs added for the analysis of the shells (methods run: r²SCAN+rVV10) used 2.9 vCPU-minutes.", "Of these, the runs added for the analysis of the band edges (methods run: r²SCAN+rVV10) used 4.3 vCPU-minutes.", "A calculation may also rest on runs that weren't added for it."]}}